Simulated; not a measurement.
{"material": "β-Al₀.₂₅In₀.₅Ga₁.₂₅O₃/β-Al₀.₂₅In₀.₂₅Ga₁.₅O₃ on β-Al₀.₂₅In₀.₂₅Ga₁.₅O₃(010)", "family": "junctions of β-Ga₂O₃'s alloys", "design": {"substrate": "beta-Al0.25In0.25Ga1.5O3", "face": "010", "first": "beta-Al0.25In0.5Ga1.25O3", "second": "beta-Al0.25In0.25Ga1.5O3"}, "junction": "β-Al₀.₂₅In₀.₅Ga₁.₂₅O₃/β-Al₀.₂₅In₀.₂₅Ga₁.₅O₃ on β-Al₀.₂₅In₀.₂₅Ga₁.₅O₃(010)", "structure": "β-gallia", "substrate": "β-Al₀.₂₅In₀.₂₅Ga₁.₅O₃", "face": "(010)", "method": {"program": "dft", "version": "0.2.0 for most permittivities and relaxations of superlattices", "settings": "PAW at 520 eV. Each layer is relaxed in r²SCAN as a strained bulk crystal. Its band edges are those of a dielectric-dependent hybrid, which is PBE0 with its share of exact exchange set once to the inverse of the layer's electronic permittivity in r²SCAN. r²SCAN adds the shifts from a finer k-mesh and from spin–orbit coupling. The potentials at the atoms of an r²SCAN superlattice line up the two layers, whose middles are held while the interfaces relax, and the barriers are the mean of its two interfaces'."}, "check_against_measurements": {"summary": "The barrier for electrons was compared with 10 measured junctions of β-(Al,Ga)₂O₃ on β-Ga₂O₃ (Bhuiyan et al., 2020, 2021 and 2023; Wakabayashi et al., 2018), each a valence offset from photoemission plus measured gaps, with up to 52% Al, which was rounded to eighths. Its mean error was 0.07 eV in a value and 0.12 eV in a change between two junctions, but nine of the ten come from one laboratory and are uncertain by 0.15 to 0.2 eV, and four are on (100), which isn't offered here since its calculated value depends by up to 0.2 eV on where the alloy's cell is cut. The barrier for holes, on which the type of alignment rests, failed its check, and the face's effect, alloys with In or more Al, other substrates and the gaps are unchecked.", "properties": {"barrier for electrons": {"bar": "met", "least_change_taken_as_resolved": "0.2 eV"}}, "failed": {"barrier for holes": "an error in a change of 0.133 eV, against a bar of 0.06 and 0.125 for predicting no change"}}, "warnings": "An alloy is one small ordered cell, the interfaces are undoped, and the atoms don't vibrate. Whether a layer could be grown, or would relax its strain, separate or take another structure, is untested.", "definitions": "The barrier for electrons is the second layer's conduction edge less the first's, and that for holes is the first's valence edge less the second's. Of the four methods, the last is the result, and the only one that the check against measurements speaks of. The substrate only sets the lattice in the plane. Strain is positive under tension, against a lattice that in an alloy is interpolated linearly between calculated ones.", "barriers_from_the_first_layer_into_the_second_eV": {"r²SCAN": {"electrons": 0.237, "holes": 0.084}, "HSE06": {"electrons": 0.252, "holes": 0.096}, "dielectric-dependent hybrid": {"electrons": 0.263, "holes": 0.111}, "that hybrid with spin–orbit coupling": {"electrons": 0.263, "holes": 0.111}}, "calculated_alignment": "straddling (type I)", "layers": [{"material": "β-Al₀.₂₅In₀.₅Ga₁.₂₅O₃", "is_an_ordered_model_of_an_alloy": true, "strains_along_the_cell_vectors_in_the_plane_percent": [-0.88, -1.45], "principal_strains_in_the_plane_percent": [-1.78, -0.74], "strain_along_the_growth_percent": 0.93, "mean_bonds_A": {"In–O": 2.136, "Al–O": 1.969, "Ga–O": 2.017, "Ga–O in tetrahedra": 1.843}, "electronic_permittivity_r2scan": 3.72, "share_of_exact_exchange": 0.268, "orbitals_of_the_edges_r2scan": {"valence": {"O 2p": 0.985, "Ga 3d": 0.01}, "conduction": {"O 2s": 0.291, "O 2p": 0.058, "In 5s": 0.203, "In 5p": 0.007, "Al 3s": 0.041, "Ga 4s": 0.389, "Ga 4p": 0.01}}, "gap_eV": {"r²SCAN": 2.585, "HSE06": 3.675, "dielectric-dependent hybrid": 4.569, "that hybrid with spin–orbit coupling": 4.57}, "structure_before_relaxing_A": {"symbols": ["O", "O", "O", "O", "O", "O", "O", "O", "O", "O", "O", "O", "In", "In", "Al", "Ga", "Ga", "Ga", "Ga", "Ga"], "cell": [[5.838, 0.0, 0.0], [-2.859369, 12.045265, 0.0], [0.0, 0.0, 3.140878]], "positions": [[0.170384, 1.987469, 0.0], [2.792123, 2.083831, 0.0], [0.082119, 5.974451, 0.0], [2.896512, 6.070814, 0.0], [0.186507, 9.961434, 0.0], [2.808247, 10.057796, 0.0], [4.326197, 0.048181, 1.570439], [1.616192, 3.938802, 1.570439], [4.237931, 4.035164, 1.570439], [-1.259301, 8.010101, 1.570439], [1.362438, 8.106463, 1.570439], [-1.347566, 11.997084, 1.570439], [3.032682, 4.09539, 0.0], [-0.054052, 7.949875, 0.0], [1.375633, 1.927242, 1.570439], [1.602998, 10.118023, 1.570439], [4.383867, 1.084074, 0.0], [-1.405236, 10.961191, 0.0], [0.024449, 4.938559, 1.570439], [2.954182, 7.106706, 1.570439]]}, "structure_after_relaxing_A": {"symbols": ["O", "O", "O", "O", "O", "O", "O", "O", "O", "O", "O", "O", "In", "In", "Al", "Ga", "Ga", "Ga", "Ga", "Ga"], "cell": [[5.838, 0.0, 0.0], [-2.859369, 12.045265, 0.0], [0.0, 0.0, 3.145843]], "positions": [[0.211476, 1.853829, -0.0], [2.705002, 1.908634, 0.0], [0.094222, 5.823919, -0.0], [2.87549, 6.182939, 0.0], [0.243861, 10.137634, -0.0], [2.838409, 10.189576, -0.0], [4.355579, 0.108343, 1.572921], [1.494858, 3.737283, 1.572921], [4.32324, 3.912754, 1.572921], [-1.358604, 8.084756, 1.572921], [1.459145, 8.242397, 1.572921], [-1.376332, 12.027922, 1.572921], [2.967867, 4.052245, 0.0], [-0.011182, 7.979685, -0.0], [1.324107, 1.806068, 1.572921], [1.669306, 10.261233, 1.572921], [4.379065, 1.073936, 0.0], [-1.374452, 11.062124, -0.0], [0.021134, 4.846641, 1.572921], [2.944115, 7.160731, 1.572921]]}}, {"material": "β-Al₀.₂₅In₀.₂₅Ga₁.₅O₃", "is_an_ordered_model_of_an_alloy": true, "strains_along_the_cell_vectors_in_the_plane_percent": [0.0, 0.0], "principal_strains_in_the_plane_percent": [0.0, 0.0], "strain_along_the_growth_percent": -0.11, "mean_bonds_A": {"In–O": 2.138, "Ga–O": 2.009, "Al–O": 1.953, "Ga–O in tetrahedra": 1.846}, "electronic_permittivity_r2scan": 3.7, "share_of_exact_exchange": 0.27, "orbitals_of_the_edges_r2scan": {"valence": {"O 2p": 0.985, "Ga 3d": 0.011}, "conduction": {"O 2s": 0.303, "O 2p": 0.037, "In 5s": 0.122, "Ga 4s": 0.486, "Ga 4p": 0.013, "Al 3s": 0.038}}, "gap_eV": {"r²SCAN": 2.907, "HSE06": 4.023, "dielectric-dependent hybrid": 4.943, "that hybrid with spin–orbit coupling": 4.944}, "structure_before_relaxing_A": {"symbols": ["O", "O", "O", "O", "O", "O", "O", "O", "O", "O", "O", "O", "In", "Ga", "Ga", "Al", "Ga", "Ga", "Ga", "Ga"], "cell": [[5.838, 0.0, 0.0], [-2.859369, 12.045265, 0.0], [0.0, 0.0, 3.07]], "positions": [[0.170384, 1.987469, 0.0], [2.792123, 2.083831, 0.0], [0.082119, 5.974451, 0.0], [2.896512, 6.070814, 0.0], [0.186507, 9.961434, 0.0], [2.808247, 10.057796, 0.0], [4.326197, 0.048181, 1.535], [1.616192, 3.938802, 1.535], [4.237931, 4.035164, 1.535], [-1.259301, 8.010101, 1.535], [1.362438, 8.106463, 1.535], [-1.347566, 11.997084, 1.535], [3.032682, 4.09539, 0.0], [-0.054052, 7.949875, 0.0], [1.375633, 1.927242, 1.535], [1.602998, 10.118023, 1.535], [4.383867, 1.084074, 0.0], [-1.405236, 10.961191, 0.0], [0.024449, 4.938559, 1.535], [2.954182, 7.106706, 1.535]]}, "structure_after_relaxing_A": {"symbols": ["O", "O", "O", "O", "O", "O", "O", "O", "O", "O", "O", "O", "In", "Ga", "Ga", "Al", "Ga", "Ga", "Ga", "Ga"], "cell": [[5.838, 0.0, 0.0], [-2.859369, 12.045265, 0.0], [0.0, 0.0, 3.066602]], "positions": [[0.116045, 1.82715, 0.0], [2.734775, 1.92973, 0.0], [0.149248, 6.06958, 0.0], [2.947449, 6.262261, 0.0], [0.217657, 9.993503, 0.0], [2.738168, 10.078665, 0.0], [4.30809, -0.066874, 1.533301], [1.507021, 3.863717, 1.533301], [4.409213, 4.040103, 1.533301], [-1.200898, 8.090508, 1.533301], [1.393173, 8.232829, 1.533301], [-1.392263, 11.906532, 1.533301], [3.017743, 4.115413, 0.0], [0.001959, 8.01616, 0.0], [1.304704, 1.792245, 1.533301], [1.579164, 10.138457, 1.533301], [4.330613, 0.953373, 0.0], [-1.44043, 10.889695, 0.0], [0.070753, 5.041457, 1.533301], [2.994123, 7.278145, 1.533301]]}}], "superlattice": {"thicknesses_A": {"β-Al₀.₂₅In₀.₂₅Ga₁.₅O₃": 10.7, "β-Al₀.₂₅In₀.₅Ga₁.₂₅O₃": 11.0}, "atoms_held": [2, 5, 9, 12, 16, 19, 22, 25, 29, 32, 36, 39, 44, 47, 50, 53, 58, 61, 64, 67, 71, 74, 78, 81, 85, 88, 93, 96, 100, 103, 107, 110, 113, 116, 121, 124, 127, 130, 135, 138], "structure_before_relaxing_A": {"symbols": ["O", "O", "O", "O", "O", "O", "O", "O", "O", "O", "O", "O", "O", "O", "O", "O", "O", "O", "O", "O", "O", "O", "O", "O", "O", "O", "O", "O", "O", "O", "O", "O", "O", "O", "O", "O", "O", "O", "O", "O", "O", "O", "In", "In", "In", "In", "Ga", "Ga", "Ga", "Ga", "Ga", "Ga", "Al", "Al", "Al", "Al", "Ga", "Ga", "Ga", "Ga", "Ga", "Ga", "Ga", "Ga", "Ga", "Ga", "Ga", "Ga", "Ga", "Ga", "O", "O", "O", "O", "O", "O", "O", "O", "O", "O", "O", "O", "O", "O", "O", "O", "O", "O", "O", "O", "O", "O", "O", "O", "O", "O", "O", "O", "O", "O", "O", "O", "O", "O", "O", "O", "O", "O", "O", "O", "O", "O", "In", "In", "In", "In", "In", "In", "In", "Al", "Al", "Al", "Al", "Ga", "Ga", "Ga", "Ga", "Ga", "Ga", "Ga", "Ga", "Ga", "Ga", "Ga", "Ga", "Ga", "Ga", "Ga", "Ga", "Ga"], "cell": [[5.838, 0.0, 0.0], [-2.859369, 12.045265, 0.0], [0.0, 0.0, 21.743558]], "positions": [[0.116045, 1.82715, 0.0], [0.116045, 1.82715, 3.066602], [0.116045, 1.82715, 6.133204], [0.116045, 1.82715, 9.199806], [2.734775, 1.92973, 3.066602], [2.734775, 1.92973, 6.133204], [2.734775, 1.92973, 9.199806], [0.149248, 6.06958, 0.0], [0.149248, 6.06958, 3.066602], [0.149248, 6.06958, 6.133204], [0.149248, 6.06958, 9.199806], [2.947449, 6.262261, 3.066602], [2.947449, 6.262261, 6.133204], [2.947449, 6.262261, 9.199806], [0.217657, 9.993503, 0.0], [0.217657, 9.993503, 3.066602], [0.217657, 9.993503, 6.133204], [0.217657, 9.993503, 9.199806], [2.738168, 10.078665, 3.066602], [2.738168, 10.078665, 6.133204], [2.738168, 10.078665, 9.199806], [1.448721, 11.978391, 1.533301], [1.448721, 11.978391, 4.599903], [1.448721, 11.978391, 7.666505], [1.507021, 3.863717, 1.533301], [1.507021, 3.863717, 4.599903], [1.507021, 3.863717, 7.666505], [1.507021, 3.863717, 10.733107], [4.409213, 4.040103, 1.533301], [4.409213, 4.040103, 4.599903], [4.409213, 4.040103, 7.666505], [-1.200898, 8.090508, 1.533301], [-1.200898, 8.090508, 4.599903], [-1.200898, 8.090508, 7.666505], [-1.200898, 8.090508, 10.733107], [1.393173, 8.232829, 1.533301], [1.393173, 8.232829, 4.599903], [1.393173, 8.232829, 7.666505], [-1.392263, 11.906532, 1.533301], [-1.392263, 11.906532, 4.599903], [-1.392263, 11.906532, 7.666505], [-1.392263, 11.906532, 10.733107], [3.017743, 4.115413, 0.0], [3.017743, 4.115413, 3.066602], [3.017743, 4.115413, 6.133204], [3.017743, 4.115413, 9.199806], [0.001959, 8.01616, 3.066602], [0.001959, 8.01616, 6.133204], [0.001959, 8.01616, 9.199806], [1.304704, 1.792245, 1.533301], [1.304704, 1.792245, 4.599903], [1.304704, 1.792245, 7.666505], [1.579164, 10.138457, 1.533301], [1.579164, 10.138457, 4.599903], [1.579164, 10.138457, 7.666505], [1.579164, 10.138457, 10.733107], [4.330613, 0.953373, 0.0], [4.330613, 0.953373, 3.066602], [4.330613, 0.953373, 6.133204], [4.330613, 0.953373, 9.199806], [-1.44043, 10.889695, 3.066602], [-1.44043, 10.889695, 6.133204], [-1.44043, 10.889695, 9.199806], [0.070753, 5.041457, 1.533301], [0.070753, 5.041457, 4.599903], [0.070753, 5.041457, 7.666505], [2.994123, 7.278145, 1.533301], [2.994123, 7.278145, 4.599903], [2.994123, 7.278145, 7.666505], [2.994123, 7.278145, 10.733107], [0.211476, 1.853829, 12.306029], [0.211476, 1.853829, 15.451872], [0.211476, 1.853829, 18.597715], [2.705002, 1.908634, 12.306029], [2.705002, 1.908634, 15.451872], [2.705002, 1.908634, 18.597715], [2.705002, 1.908634, 0.0], [0.094222, 5.823919, 12.306029], [0.094222, 5.823919, 15.451872], [0.094222, 5.823919, 18.597715], [2.87549, 6.182939, 12.306029], [2.87549, 6.182939, 15.451872], [2.87549, 6.182939, 18.597715], [2.87549, 6.182939, 0.0], [0.243861, 10.137634, 12.306029], [0.243861, 10.137634, 15.451872], [0.243861, 10.137634, 18.597715], [2.838409, 10.189576, 12.306029], [2.838409, 10.189576, 15.451872], [2.838409, 10.189576, 18.597715], [2.838409, 10.189576, 0.0], [4.355579, 0.108343, 10.733107], [4.355579, 0.108343, 13.87895], [4.355579, 0.108343, 17.024793], [4.355579, 0.108343, 20.170636], [1.494858, 3.737283, 13.87895], [1.494858, 3.737283, 17.024793], [1.494858, 3.737283, 20.170636], [4.32324, 3.912754, 10.733107], [4.32324, 3.912754, 13.87895], [4.32324, 3.912754, 17.024793], [4.32324, 3.912754, 20.170636], [-1.358604, 8.084756, 13.87895], [-1.358604, 8.084756, 17.024793], [-1.358604, 8.084756, 20.170636], [1.459145, 8.242397, 10.733107], [1.459145, 8.242397, 13.87895], [1.459145, 8.242397, 17.024793], [1.459145, 8.242397, 20.170636], [-1.376332, 12.027922, 13.87895], [-1.376332, 12.027922, 17.024793], [-1.376332, 12.027922, 20.170636], [2.967867, 4.052245, 12.306029], [2.967867, 4.052245, 15.451872], [2.967867, 4.052245, 18.597715], [-0.011182, 7.979685, 12.306029], [-0.011182, 7.979685, 15.451872], [-0.011182, 7.979685, 18.597715], [-0.011182, 7.979685, 0.0], [1.324107, 1.806068, 10.733107], [1.324107, 1.806068, 13.87895], [1.324107, 1.806068, 17.024793], [1.324107, 1.806068, 20.170636], [1.669306, 10.261233, 13.87895], [1.669306, 10.261233, 17.024793], [1.669306, 10.261233, 20.170636], [4.379065, 1.073936, 12.306029], [4.379065, 1.073936, 15.451872], [4.379065, 1.073936, 18.597715], [-1.374452, 11.062124, 12.306029], [-1.374452, 11.062124, 15.451872], [-1.374452, 11.062124, 18.597715], [-1.374452, 11.062124, 0.0], [0.021134, 4.846641, 10.733107], [0.021134, 4.846641, 13.87895], [0.021134, 4.846641, 17.024793], [0.021134, 4.846641, 20.170636], [2.944115, 7.160731, 13.87895], [2.944115, 7.160731, 17.024793], [2.944115, 7.160731, 20.170636]]}, "structure_after_relaxing_A": {"symbols": ["O", "O", "O", "O", "O", "O", "O", "O", "O", "O", "O", "O", "O", "O", "O", "O", "O", "O", "O", "O", "O", "O", "O", "O", "O", "O", "O", "O", "O", "O", "O", "O", "O", "O", "O", "O", "O", "O", "O", "O", "O", "O", "In", "In", "In", "In", "Ga", "Ga", "Ga", "Ga", "Ga", "Ga", "Al", "Al", "Al", "Al", "Ga", "Ga", "Ga", "Ga", "Ga", "Ga", "Ga", "Ga", "Ga", "Ga", "Ga", "Ga", "Ga", "Ga", "O", "O", "O", "O", "O", "O", "O", "O", "O", "O", "O", "O", "O", "O", "O", "O", "O", "O", "O", "O", "O", "O", "O", "O", "O", "O", "O", "O", "O", "O", "O", "O", "O", "O", "O", "O", "O", "O", "O", "O", "O", "O", "In", "In", "In", "In", "In", "In", "In", "Al", "Al", "Al", "Al", "Ga", "Ga", "Ga", "Ga", "Ga", "Ga", "Ga", "Ga", "Ga", "Ga", "Ga", "Ga", "Ga", "Ga", "Ga", "Ga", "Ga"], "cell": [[5.838, 0.0, 0.0], [-2.859369, 12.045265, 0.0], [0.0, 0.0, 21.743558]], "positions": [[0.168474, 1.840982, -0.09536], [0.118269, 1.849914, 3.060502], [0.116045, 1.82715, 6.133204], [0.158155, 1.832061, 9.2745], [2.733826, 1.922433, 3.078047], [2.734775, 1.92973, 6.133204], [2.726323, 1.915933, 9.253522], [0.128338, 5.860148, -0.065614], [0.128353, 6.040558, 3.036486], [0.149248, 6.06958, 6.133204], [0.138049, 6.033295, 9.242849], [2.911333, 6.213856, 3.09848], [2.947449, 6.262261, 6.133204], [2.912359, 6.210787, 9.182882], [0.250192, 10.115706, 0.038333], [0.223842, 10.014265, 3.073956], [0.217657, 9.993503, 6.133204], [0.220219, 10.023443, 9.19735], [2.736674, 10.123565, 3.077138], [2.738168, 10.078665, 6.133204], [2.746146, 10.145318, 9.202731], [1.481342, 12.042087, 1.514239], [1.448721, 11.978391, 4.599903], [1.45727, 12.008133, 7.682396], [1.509462, 3.822793, 1.527131], [1.507021, 3.863717, 4.599903], [1.501518, 3.855443, 7.668347], [1.493755, 3.767899, 10.75187], [4.375209, 3.969245, 1.509405], [4.409213, 4.040103, 4.599903], [4.408575, 4.031593, 7.674384], [-1.281771, 8.099178, 1.686719], [-1.200898, 8.090508, 4.599903], [-1.19865, 8.068401, 7.650905], [-1.273407, 8.091223, 10.591268], [1.427315, 8.258444, 1.622127], [1.393173, 8.232829, 4.599903], [1.400359, 8.238808, 7.675568], [-1.37982, 11.945695, 1.540613], [-1.392263, 11.906532, 4.599903], [-1.38843, 11.918526, 7.663102], [-1.38053, 11.997649, 10.742025], [2.983223, 4.082136, -0.028858], [3.015565, 4.080376, 3.070604], [3.017743, 4.115413, 6.133204], [3.006169, 4.076263, 9.205936], [0.010346, 8.02052, 3.106019], [0.001959, 8.01616, 6.133204], [0.010652, 8.02639, 9.162359], [1.292256, 1.797761, 1.502997], [1.304704, 1.792245, 4.599903], [1.293739, 1.791982, 7.686649], [1.601882, 10.199289, 1.545848], [1.579164, 10.138457, 4.599903], [1.587534, 10.166823, 7.680363], [1.608787, 10.204225, 10.738569], [4.356324, 1.018529, -0.028634], [4.337606, 0.967311, 3.074127], [4.330613, 0.953373, 6.133204], [4.354859, 0.987737, 9.222722], [-1.432326, 10.90414, 3.060594], [-1.44043, 10.889695, 6.133204], [-1.425399, 10.941751, 9.225608], [0.045503, 4.950482, 1.537135], [0.070753, 5.041457, 4.599903], [0.067707, 5.040969, 7.6776], [2.965678, 7.234034, 1.577186], [2.994123, 7.278145, 4.599903], [2.993532, 7.263217, 7.671564], [2.968423, 7.234992, 10.706429], [0.200215, 1.826413, 12.319275], [0.211476, 1.853829, 15.451872], [0.211277, 1.846576, 18.587132], [2.709974, 1.910457, 12.295914], [2.705002, 1.908634, 15.451872], [2.704461, 1.901074, 18.596867], [2.718231, 1.914257, -0.074517], [0.137305, 5.85174, 12.344309], [0.094222, 5.823919, 15.451872], [0.105976, 5.834359, 18.580956], [2.921922, 6.24034, 12.280166], [2.87549, 6.182939, 15.451872], [2.891597, 6.193466, 18.604491], [2.926212, 6.237652, 0.009447], [0.244733, 10.121206, 12.248008], [0.243861, 10.137634, 15.451872], [0.248247, 10.129423, 18.584628], [2.804556, 10.148141, 12.246169], [2.838409, 10.189576, 15.451872], [2.844188, 10.168574, 18.591153], [2.799645, 10.13174, 0.042523], [4.335694, -0.008527, 10.767491], [4.350304, 0.088166, 13.883695], [4.355579, 0.108343, 17.024793], [4.346905, 0.062773, 20.144727], [1.498206, 3.731373, 13.874738], [1.494858, 3.737283, 17.024793], [1.502443, 3.740029, 20.152575], [4.363442, 3.984625, 10.768086], [4.321356, 3.922027, 13.880371], [4.32324, 3.912754, 17.024793], [4.329002, 3.930177, 20.144603], [-1.351705, 8.108308, 13.860559], [-1.358604, 8.084756, 17.024793], [-1.359496, 8.136796, 20.183269], [1.432272, 8.26731, 10.660148], [1.452431, 8.245667, 13.867874], [1.459145, 8.242397, 17.024793], [1.45019, 8.239737, 20.172273], [-1.382453, 12.008167, 13.866147], [-1.376332, 12.027922, 17.024793], [-1.384736, 11.994345, 20.165019], [2.972604, 4.083191, 12.307296], [2.967867, 4.052245, 15.451872], [2.966165, 4.05761, 18.589132], [-0.018224, 7.976331, 12.26165], [-0.011182, 7.979685, 15.451872], [-0.015621, 7.979861, 18.600752], [-0.020308, 7.975164, 0.027113], [1.332756, 1.794794, 10.779163], [1.320308, 1.7958, 13.876994], [1.324107, 1.806068, 17.024793], [1.33884, 1.79014, 20.136469], [1.674258, 10.242561, 13.86771], [1.669306, 10.261233, 17.024793], [1.677975, 10.227143, 20.167636], [4.368749, 1.032508, 12.299752], [4.379065, 1.073936, 15.451872], [4.379847, 1.065386, 18.595591], [-1.39907, 11.019659, 12.302668], [-1.374452, 11.062124, 15.451872], [-1.371289, 11.043616, 18.584387], [-1.401818, 10.991324, -0.029137], [0.05366, 4.933671, 10.741697], [0.025418, 4.843939, 13.885945], [0.021134, 4.846641, 17.024793], [0.032536, 4.845806, 20.142425], [2.949486, 7.17686, 13.877377], [2.944115, 7.160731, 17.024793], [2.954155, 7.185315, 20.168484]]}}, "run_times": ["r²SCAN relaxation of a strained layer in the DFT code, 2 runs (20 atoms): 34 to 59 s each on 16 vCPUs (AMD EPYC).", "r²SCAN bands and permittivity of a strained layer in the DFT code, 2 runs (20 atoms): 86 to 108 s each on 16 vCPUs (AMD EPYC).", "r²SCAN, HSE06, dielectric-dependent hybrid and spin–orbit levels of a strained layer in the DFT code, 2 runs (20 atoms): 95 to 117 s each on 16 vCPUs (AMD EPYC).", "r²SCAN relaxation of the superlattice (140 atoms): 105 s on 16 vCPUs (AMD EPYC)."]}